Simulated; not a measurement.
{"formula": "CaRh6Sb4", "space_group": "P-6m2", "property": "orbital make-up of the electronic states", "method": {"name": "r²SCAN, with Löwdin's projections of the states", "program": "our DFT code", "known_error": "In our tests on 61 crystals, our DFT code and VASP agreed within 0.05 eV on a centre and 1 point on a share nine times in ten, but another choice of orbitals often changes a share by 10 to 60% of itself, and typically moves a centre by 0.1 eV, or by 0.3 for an early metal's d and 0.7 for a metal's p."}, "notes": ["Our DFT code projects the states on free atoms' orbitals, made orthogonal by Löwdin's method, and our own script averages over energy, so counts and shares are approximate.", "A shell's centre is the mean energy of the middle 80% of its filled states, over all its element's atoms, and its marks are the means around their 10% and 90% points. Its count includes its share of the bonds, so a formally empty shell has one too.", "Energies are from the Fermi level, and states are counted down to −12 eV, or −17 for Sb 5s and Sb 5p. A shell may have gaps between its marks, so its centre is a mean and needn't be a level. Weight in a distant band can pull a mark far out, and the centre too.", "Densities of states are of both spins, and are converged to about 5%, except beside narrow peaks and in dips. Those at the Fermi level are averaged over about 0.1 eV, so beside a steep edge they take in its tail.", "The rest of the states lies in shells that aren't named, such as most elements' outer s, or in no orbital, as between the atoms. Most metals' empty p shells aren't projected on, so their neighbours' counts and shares take in part of that weight.", "The empty d shell of Ca is projected on for the shares, and not for the counts.", "The d shell of Ca is wide enough to take in part of the neighbours' states, so its weight at the Fermi level can be too high.", "These states are calculated without spin–orbit coupling, which would split Sb 5p."], "values": {"filled_shells": {"Rh 4d": {"electrons_per_atom": 8.5, "centre_eV": -2.63, "lower_mark_eV": -5.0, "upper_mark_eV": -1.1}, "Sb 5s": {"electrons_per_atom": 1.5, "centre_eV": -10.53, "lower_mark_eV": -11.7, "upper_mark_eV": -5.8}, "Sb 5p": {"electrons_per_atom": 3.3, "centre_eV": -4.41, "lower_mark_eV": -6.2, "upper_mark_eV": -1.5}}, "states_at_the_fermi_level_per_eV_per_atom": 0.49, "mean_states_per_eV_per_atom_in_ranges_from_the_fermi_level": {"−1.5 to 0 eV": 0.69, "−0.3 to 0 eV": 0.49, "0 to 0.3 eV": 0.42, "0 to 1.5 eV": 0.42}, "shares_at_the_fermi_level_percent": {"Rh 4d": 68, "Sb 5p": 21, "Ca 3d": 4, "Sb 5s": 2, "the rest": 5}, "states_at_the_fermi_level_per_eV_per_atom_of_its_element": {"Ca 3d": 0.2, "Rh 4d": 0.61, "Sb 5s": 0.024, "Sb 5p": 0.29}}, "structure": {"cell": {"a": 7.601, "c": 3.982}, "sites": [["Ca", "1a", 0, 0, 0], ["Rh", "3j", 0.5356, 0.4644, 0], ["Rh", "3k", 0.2019, 0.7981, 0.5], ["Sb", "1c", "1/3", "2/3", 0], ["Sb", "3k", 0.8111, 0.1889, 0.5]], "relaxed_in": "r²SCAN", "starting_structure": "a calculated one, made by putting other elements into a structure from the Materials Project or the Crystallography Open Database and relaxing it with the learned potential PET-OMat"}, "ground_state": {"method": "r²SCAN", "program": "our DFT code", "energy_above_hull_meV_per_atom": 0, "magnetic_order": "none"}, "notes_on_the_results": {"notes": ["Within 1.5 eV of the Fermi level the density of states, per eV and atom and averaged over about 0.1 eV, is highest (1.81) at the lower end of that range. Within 1.5 eV of the Fermi level it is lowest (0.32) at +1.40 eV."]}, "run_times": {"this_property": ["Our DFT code, r²SCAN single point with density of states, 2 runs (11 atoms, 324 k-points, 1,700-point k-mesh for the density of states): 34 to 35 s each on 16 vCPUs (AMD EPYC).", "Of these, the runs added for the analysis of the shells (methods run: r²SCAN) used 9.1 vCPU-minutes.", "Of these, the runs added for the analysis of the Fermi level (methods run: r²SCAN) used 9.3 vCPU-minutes.", "A calculation may also rest on runs that weren't added for it."]}}